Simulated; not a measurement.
{"formula": "NbFe2", "space_group": "P6_3/mmc", "property": "Bader charges", "method": {"name": "r²SCAN, with Bader's analysis of the density", "program": "our DFT code", "known_error": "In our tests on over 100 crystals, our DFT code's and VASP's mean charges of an element differed by 0.01 e in the median, and by about 0.3 e at most, in perchlorates, where our DFT code's match a calculation with all the electrons."}, "notes": ["A Bader charge is not an oxidation state: in a salt it's usually smaller, and in an alloy it also counts how the atoms share the space.", "Our own script averages the atoms' charges, and gives any maximum of the density on a bond between two like atoms of a non-metal or metalloid to those atoms.", "Electrons between the atoms, as in an electride, count as an atom's unless the density has a maximum there.", "The remaining notes are on the crystal's structure and ground state.", "r²SCAN puts the magnetic metals Cr, Fe and Co too low in energy beside many of their compounds, so one that has been made can seem unstable, most of all where that element is among its competing phases.", "r²SCAN can give a metal moments that are too large, or that the real one lacks, and can choose the wrong order."], "structure": {"cell": {"a": 4.889, "c": 7.955}, "sites": [["Nb", "4f", "1/3", "2/3", 0.0568], ["Fe", "2a", 0, 0, 0], ["Fe", "6h", 0.8311, 0.6622, 0.25]], "relaxed_in": "r²SCAN", "starting_structure": "a calculated one from the Materials Project"}, "values": {"mean_charges_e": {"Nb": 0.83, "Fe": -0.42}, "mean_basin_volumes_Å3": {"Nb": 15.1, "Fe": 13.1}}, "ground_state": {"method": "r²SCAN", "program": "our DFT code", "energy_above_hull_meV_per_atom": 3, "magnetic_order": "ferromagnetic"}, "run_times": {"this_property": ["Our DFT code, r²SCAN single point with Bader charges (12 atoms, 700 k-points, spin-polarised): 27 s on 16 vCPUs (AMD EPYC)."]}}